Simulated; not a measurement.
{"formula": "Ni14IrPt", "space_group": "Amm2", "property": "magnetic ground state among collinear orders", "method": {"name": "r²SCAN", "program": "dft", "known_error": "On metals of V to Ni other than oxides and halides in our tests, it told rightly whether a magnet has a net moment or is an antiferromagnet in 82 of 96, made strong magnets' net moments 14% too large on average, and gave moments to 13 of 22 that have no magnetic order. Its competing phases and elements may have used any of our builds. Put on one zero, their energies agreed within 0.13 meV per atom in nine of ten, but about one magnetic run in fifty ended in another state."}, "notes": ["The moments are spins alone, and a site's is that within a sphere whose radius is about 0.4 of its atom's shortest bond.", "A label such as Ni1 counts that element's sites, in the structure's order.", "The values with spin–orbit coupling rest on a further run, with no atom moved and the spins started along c. All the others leave it out.", "Moments that are too large can reverse the polarisation's sign, as they do in iron.", "In our tests r²SCAN made most magnetic metals' net moments too large, a few by over half. A weak moment can be several times too large, and even a large one may not be real."], "caution": "Some of these results are doubtful; see the notes after them.", "structure": {"cell": {"a": 8.174, "b": 5.098, "c": 8.643}, "sites": [["Ni", "2a", 0, 0, -0.0004], ["Ni", "2a", 0, 0, 0.5], ["Ni", "4c", 0.2427, 0, 0.1663], ["Ni", "4c", 0.2453, 0, 0.6674], ["Ni", "4d", 0, 0.2492, 0.75], ["Ni", "4e", 0.5, 0.2494, 0.5874], ["Ni", "8f", 0.242, 0.2477, 0.9199], ["Ir", "2b", 0.5, 0, 0.8387], ["Pt", "2b", 0.5, 0, 0.3384]], "relaxed_in": "r²SCAN", "starting_structure": "a calculated one from the Alexandria database"}, "values": {"magnetic_order": "ferromagnetic", "kind_of_order_is_decided_in_this_method": true, "net_moment_μB_per_formula_unit": 11.01, "magnetisation_T": 0.71, "site_moments_μB": {"Ni1": 0.8, "Ni2": 0.75, "Ni3": 0.93, "Ni4": 0.86, "Ni5": 0.8, "Ni6": 0.64, "Ni7": 0.79, "Ir": 0.53, "Pt": 0.27}, "spin_polarisation_at_fermi_level_percent": -66, "with_spin_orbit": {"sizes_of_spin_moments_μB": {"Ni": {"from": 0.58, "to": 0.94}, "Ir": 0.48, "Pt": 0.25}, "net_spin_moment_μB_per_formula_unit": 11.1}, "without_it_on_the_same_k_points": {"sizes_of_spin_moments_μB": {"Ni": {"from": 0.57, "to": 0.95}, "Ir": 0.48, "Pt": 0.24}, "net_spin_moment_μB_per_formula_unit": 11.16}, "list_of_orders": [{"order": "parallel spins", "energy_meV_per_magnetic_atom": 0}, {"order": "no moments", "energy_meV_per_magnetic_atom": 110}]}, "ground_state": {"method": "r²SCAN", "program": "dft", "energy_above_hull_meV_per_atom": 43}, "notes_on_the_results": {"notes": ["By their coarse meshes of k-points, the list's energies can be several meV off.", "The polarisation is averaged over about 0.1 eV, and is negative since it favours the minority spin.", "This is the lowest state found from 13 collinear starts. The list's distances and energies, per Ni or Ir atom, are from rougher runs with fewer k-points, on the structure relaxed from parallel spins. With the two compared states relaxed and with the full k-points, the best other state lies 106 meV per Ni or Ir atom higher."]}}